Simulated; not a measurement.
{"material": "Be(0001) on NiSi₂(110) (fluorite structure)", "family": "metal films on silicides and a germanide", "design": {"metal": "Be(0001)", "substrate": "NiSi2(110)"}, "interface": "Be(0001) on NiSi₂(110) (fluorite structure)", "metal_structure": "hcp", "model": "A clean film on a clean face, at 0 K. It is strained to a common cell with at least six of its atoms to a layer, and never to a smaller one or a multiple of that, even where the two lattices match, so it usually meets the face at many different sites. The work of adhesion is the work to part them, or twice the metal's surface energy if that is less. The contact angle follows from it by the Young–Dupré equation.", "method": "r²SCAN+rVV10 with PAW at 450 eV, in the DFT code. The learned potential PET-MAD searched for the face's reconstruction and the film's placing, and DFT relaxed the lowest that it found, with the ceramic's lower half held and the film's outer layers rigid. There is no dipole correction. Each material's crystal and surface energy, and an insulator's band edges, were calculated once beforehand, and aren't among this design's timed runs.", "check_against_measurements": {"summary": "No measurement of wetting was found for these crystals, so the values are unchecked. On insulating oxides and halides, the same method's changes were 0.73 J/m² off, against 0.84 for predicting none.", "properties": {}}, "work_of_adhesion_J_per_m2": 2.52, "work_to_part_J_per_m2": 2.52, "work_to_part_before_sides_relax_J_per_m2": 2.87, "work_to_part_by_PET_MAD_J_per_m2": 1.94, "given_back_as_sides_relax_J_per_m2": {"film": 0.14, "ceramic": 0.21}, "contact_angle_degrees": 75, "metal_surface_energy_J_per_m2": 1.99, "ceramic_surface_energy_mean_of_both_faces_J_per_m2": 1.48, "first_layer_above_highest_ceramic_atom_angstrom": 1.93, "first_layer_to_nearest_ceramic_atom": {"Be–Ni": {"least_angstrom": 2.21, "mean_angstrom": 2.73, "film_atoms": 18, "film_atoms_near_the_least": 12, "near_means_within_angstrom": 0.35}, "Be–Si": {"least_angstrom": 2.2, "mean_angstrom": 2.39, "film_atoms": 18, "film_atoms_near_the_least": 15, "near_means_within_angstrom": 0.35}}, "in_the_top_angstrom_of_a_cell_of_the_bare_face": "2 Si and 1 Ni", "area_angstrom2": 81.8, "film_principal_strains": [0.0573, -0.0288], "angle_as_laid_between_film_shortest_in_plane_bond_and_face_shortest_repeat_degrees": 7.3, "k_mesh": [4, 2, 1], "crystals": ["NiSi₂ is indexed in Fm-3m, with a = 5.376 Å, as DFT relaxed it. It started from the Crystallography Open Database's entry 1537763, which PET-MAD relaxed first."], "structure_relaxed_by_PET_MAD": {"cell_angstrom": [[3.802, 5.376, 0.0], [-11.405, 5.376, 0.0], [0.0, 0.0, 25.985]], "elements": ["Ni", "Ni", "Ni", "Ni", "Si", "Si", "Si", "Si", "Si", "Si", "Si", "Si", "Ni", "Ni", "Ni", "Ni", "Si", "Si", "Si", "Si", "Si", "Si", "Si", "Si", "Ni", "Ni", "Ni", "Ni", "Si", "Si", "Si", "Si", "Si", "Si", "Si", "Si", "Ni", "Ni", "Ni", "Ni", "Si", "Si", "Si", "Si", "Si", "Si", "Si", "Si", "Ni", "Ni", "Ni", "Ni", "Si", "Si", "Si", "Si", "Si", "Si", "Si", "Si", "Be", "Be", "Be", "Be", "Be", "Be", "Be", "Be", "Be", "Be", "Be", "Be", "Be", "Be", "Be", "Be", "Be", "Be", "Be", "Be", "Be", "Be", "Be", "Be", "Be", "Be", "Be", "Be", "Be", "Be", "Be", "Be", "Be", "Be", "Be", "Be", "Be", "Be", "Be", "Be", "Be", "Be", "Be", "Be", "Be", "Be", "Be", "Be", "Be", "Be", "Be", "Be", "Be", "Be", "Be", "Be", "Be", "Be", "Be", "Be", "Be", "Be", "Be", "Be", "Be", "Be", "Be", "Be", "Be", "Be", "Be", "Be"], "positions_angstrom": [[-5.705, 8.063, 5.594], [-1.903, 8.063, 5.594], [1.898, 2.687, 5.594], [-1.903, 2.687, 5.594], [-7.606, 6.635, 5.5], [-3.804, 6.635, 5.5], [-0.002, 1.258, 5.5], [-0.002, 6.635, 5.5], [-7.606, 9.492, 5.5], [-7.606, 4.116, 5.5], [-0.002, 4.116, 5.5], [-3.804, 4.116, 5.5], [-7.602, 5.376, 7.509], [-3.801, 5.376, 7.509], [-11.404, 5.376, 7.509], [0.001, 5.376, 7.509], [-5.702, 9.407, 7.402], [-5.702, 4.031, 7.402], [1.901, 4.031, 7.402], [-1.9, 4.031, 7.402], [-5.702, 6.721, 7.402], [-1.901, 6.721, 7.402], [-9.504, 6.721, 7.402], [-1.901, 1.345, 7.402], [-5.702, 8.064, 9.35], [-5.702, 2.688, 9.35], [1.901, 2.688, 9.35], [-1.901, 2.688, 9.35], [-7.603, 6.72, 9.35], [-3.802, 6.72, 9.35], [0.0, 1.344, 9.35], [0.0, 6.72, 9.35], [-7.603, 9.408, 9.35], [-7.603, 4.032, 9.35], [0.0, 4.032, 9.35], [-3.802, 4.032, 9.35], [-7.589, 5.456, 11.256], [-3.728, 5.401, 11.271], [3.792, 5.304, 11.254], [-0.074, 5.341, 11.272], [-5.654, 9.418, 11.251], [-5.682, 4.116, 11.211], [1.853, 4.005, 11.274], [-1.917, 3.918, 11.276], [-5.644, 6.753, 11.286], [-1.88, 6.824, 11.265], [-9.548, 6.71, 11.242], [-1.924, 1.257, 11.221], [-5.555, 8.112, 13.152], [-5.639, 2.925, 13.111], [-9.629, 8.023, 13.126], [-1.957, 2.418, 13.149], [-7.587, 6.843, 13.136], [-3.609, 6.756, 13.137], [0.019, 1.146, 13.207], [-0.191, 6.654, 13.17], [-7.611, 9.277, 13.128], [-7.594, 4.24, 13.204], [-0.192, 3.976, 13.139], [-3.601, 4.087, 13.17], [-0.989, 1.442, 15.17], [0.508, 3.147, 15.125], [-2.001, 3.52, 15.074], [-4.459, 3.706, 15.165], [-6.58, 3.908, 15.148], [1.646, 4.961, 15.196], [-0.584, 5.247, 15.062], [-3.183, 5.493, 15.078], [-5.436, 5.757, 15.196], [-7.645, 5.91, 15.133], [-9.923, 6.486, 14.992], [0.642, 7.022, 15.176], [-1.765, 7.192, 15.03], [-4.243, 7.553, 15.148], [-6.501, 7.779, 15.155], [-8.712, 8.336, 15.137], [-5.234, 9.597, 15.033], [-7.524, 10.221, 15.118], [0.345, 1.814, 16.881], [1.599, 3.624, 16.936], [-0.734, 3.882, 16.893], [-3.102, 4.16, 16.915], [-5.435, 4.445, 16.937], [2.85, 5.42, 16.924], [0.513, 5.691, 16.925], [-1.82, 5.927, 16.845], [-4.169, 6.239, 16.92], [-6.469, 6.549, 16.933], [-8.746, 6.903, 16.878], [-2.023, 2.117, 16.945], [-0.568, 7.743, 16.898], [-2.882, 8.008, 16.892], [-5.225, 8.349, 16.926], [-7.494, 8.704, 16.901], [-7.727, 4.73, 16.924], [-6.202, 10.484, 16.853], [-0.943, 1.324, 18.7], [0.324, 3.116, 18.7], [-1.999, 3.414, 18.7], [-4.322, 3.713, 18.7], [-6.646, 4.012, 18.7], [1.591, 4.908, 18.7], [-0.732, 5.207, 18.7], [-3.055, 5.505, 18.7], [-5.378, 5.804, 18.7], [-7.702, 6.103, 18.7], [-10.025, 6.401, 18.7], [0.535, 6.999, 18.7], [-1.788, 7.297, 18.7], [-4.111, 7.596, 18.7], [-6.434, 7.895, 18.7], [-8.758, 8.193, 18.7], [-5.167, 9.687, 18.7], [-7.49, 9.985, 18.7], [0.254, 1.822, 20.485], [1.521, 3.614, 20.485], [-0.802, 3.912, 20.485], [-3.126, 4.211, 20.485], [-5.449, 4.51, 20.485], [2.788, 5.406, 20.485], [0.465, 5.704, 20.485], [-1.858, 6.003, 20.485], [-4.182, 6.302, 20.485], [-6.505, 6.6, 20.485], [-8.828, 6.899, 20.485], [-2.07, 2.12, 20.485], [-0.591, 7.795, 20.485], [-2.914, 8.094, 20.485], [-5.238, 8.392, 20.485], [-7.561, 8.691, 20.485], [-7.772, 4.808, 20.485], [-6.294, 10.483, 20.485]]}, "structure_relaxed_by_DFT": {"cell_angstrom": [[3.802, 5.376, 0.0], [-11.405, 5.376, 0.0], [0.0, 0.0, 25.985]], "elements": ["Ni", "Ni", "Ni", "Ni", "Si", "Si", "Si", "Si", "Si", "Si", "Si", "Si", "Ni", "Ni", "Ni", "Ni", "Si", "Si", "Si", "Si", "Si", "Si", "Si", "Si", "Ni", "Ni", "Ni", "Ni", "Si", "Si", "Si", "Si", "Si", "Si", "Si", "Si", "Ni", "Ni", "Ni", "Ni", "Si", "Si", "Si", "Si", "Si", "Si", "Si", "Si", "Ni", "Ni", "Ni", "Ni", "Si", "Si", "Si", "Si", "Si", "Si", "Si", "Si", "Be", "Be", "Be", "Be", "Be", "Be", "Be", "Be", "Be", "Be", "Be", "Be", "Be", "Be", "Be", "Be", "Be", "Be", "Be", "Be", "Be", "Be", "Be", "Be", "Be", "Be", "Be", "Be", "Be", "Be", "Be", "Be", "Be", "Be", "Be", "Be", "Be", "Be", "Be", "Be", "Be", "Be", "Be", "Be", "Be", "Be", "Be", "Be", "Be", "Be", "Be", "Be", "Be", "Be", "Be", "Be", "Be", "Be", "Be", "Be", "Be", "Be", "Be", "Be", "Be", "Be", "Be", "Be", "Be", "Be", "Be", "Be"], "positions_angstrom": [[-5.705, 8.063, 5.594], [-1.903, 8.063, 5.594], [1.898, 2.687, 5.594], [-1.903, 2.687, 5.594], [-7.606, 6.635, 5.5], [-3.804, 6.635, 5.5], [-0.002, 1.258, 5.5], [-0.002, 6.635, 5.5], [-7.606, 9.492, 5.5], [-7.606, 4.116, 5.5], [-0.002, 4.116, 5.5], [-3.804, 4.116, 5.5], [-7.602, 5.376, 7.509], [-3.801, 5.376, 7.509], [-11.404, 5.376, 7.509], [0.001, 5.376, 7.509], [-5.702, 9.407, 7.402], [-5.702, 4.031, 7.402], [1.901, 4.031, 7.402], [-1.9, 4.031, 7.402], [-5.702, 6.721, 7.402], [-1.901, 6.721, 7.402], [-9.504, 6.721, 7.402], [-1.901, 1.345, 7.402], [-5.702, 8.064, 9.35], [-5.702, 2.688, 9.35], [1.901, 2.688, 9.35], [-1.901, 2.688, 9.35], [-7.603, 6.72, 9.35], [-3.802, 6.72, 9.35], [0.0, 1.344, 9.35], [0.0, 6.72, 9.35], [-7.603, 9.408, 9.35], [-7.603, 4.032, 9.35], [0.0, 4.032, 9.35], [-3.802, 4.032, 9.35], [-7.593, 5.46, 11.245], [-3.734, 5.386, 11.26], [3.789, 5.296, 11.248], [-0.077, 5.357, 11.26], [-5.654, 9.419, 11.234], [-5.688, 4.113, 11.204], [1.845, 4.006, 11.259], [-1.912, 3.921, 11.266], [-5.646, 6.754, 11.268], [-1.897, 6.823, 11.258], [-9.556, 6.709, 11.228], [-1.924, 1.261, 11.213], [-5.563, 8.121, 13.128], [-5.677, 2.916, 13.109], [-9.634, 8.02, 13.106], [-1.946, 2.45, 13.134], [-7.584, 6.84, 13.111], [-3.653, 6.738, 13.108], [0.013, 1.164, 13.172], [-0.18, 6.684, 13.141], [-7.622, 9.284, 13.12], [-7.613, 4.237, 13.177], [-0.159, 3.992, 13.11], [-3.632, 4.061, 13.144], [-0.984, 1.446, 15.156], [0.492, 3.149, 15.116], [-2.01, 3.52, 15.071], [-4.458, 3.708, 15.16], [-6.588, 3.92, 15.138], [1.641, 4.963, 15.169], [-0.596, 5.257, 15.043], [-3.184, 5.486, 15.059], [-5.442, 5.765, 15.182], [-7.653, 5.923, 15.118], [-9.925, 6.494, 14.972], [0.638, 7.026, 15.161], [-1.778, 7.194, 15.024], [-4.226, 7.561, 15.131], [-6.496, 7.789, 15.138], [-8.718, 8.368, 15.125], [-5.248, 9.609, 15.011], [-7.521, 10.226, 15.109], [0.343, 1.809, 16.871], [1.605, 3.626, 16.92], [-0.733, 3.882, 16.878], [-3.099, 4.155, 16.911], [-5.427, 4.457, 16.926], [2.843, 5.416, 16.912], [0.521, 5.691, 16.91], [-1.817, 5.928, 16.836], [-4.161, 6.237, 16.905], [-6.458, 6.558, 16.918], [-8.742, 6.919, 16.871], [-2.024, 2.122, 16.942], [-0.556, 7.738, 16.891], [-2.872, 8.012, 16.882], [-5.217, 8.354, 16.91], [-7.481, 8.701, 16.892], [-7.722, 4.732, 16.915], [-6.188, 10.491, 16.84], [-0.934, 1.324, 18.692], [0.333, 3.116, 18.692], [-1.99, 3.415, 18.692], [-4.313, 3.713, 18.692], [-6.636, 4.012, 18.692], [1.6, 4.908, 18.692], [-0.723, 5.207, 18.692], [-3.046, 5.505, 18.692], [-5.369, 5.804, 18.692], [-7.692, 6.103, 18.692], [-10.016, 6.401, 18.692], [0.544, 6.999, 18.692], [-1.779, 7.297, 18.692], [-4.102, 7.596, 18.692], [-6.425, 7.895, 18.692], [-8.748, 8.194, 18.692], [-5.158, 9.687, 18.692], [-7.481, 9.986, 18.692], [0.263, 1.822, 20.477], [1.53, 3.614, 20.477], [-0.793, 3.912, 20.477], [-3.116, 4.211, 20.477], [-5.44, 4.51, 20.477], [2.797, 5.406, 20.477], [0.474, 5.704, 20.477], [-1.849, 6.003, 20.477], [-4.172, 6.302, 20.477], [-6.496, 6.6, 20.477], [-8.819, 6.899, 20.477], [-2.06, 2.12, 20.477], [-0.582, 7.795, 20.477], [-2.905, 8.094, 20.477], [-5.228, 8.393, 20.477], [-7.552, 8.691, 20.477], [-7.763, 4.808, 20.477], [-6.284, 10.483, 20.477]]}, "run_times": ["search of a film's placings with PET-MAD (132 atoms): 116 s on 16 vCPUs (AMD EPYC).", "r²SCAN+rVV10 relaxation of a slab, 5 runs (60 to 132 atoms): 27 to 184 s each on 16 vCPUs (AMD EPYC, Intel Xeon)."]}